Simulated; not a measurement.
{"formula": "LiYSiO4", "space_group": "P2_1/c", "property": "infrared spectrum", "method": {"name": "r²SCAN, from the harmonic vibrations at Γ and the Born charges", "program": "dft", "known_error": "In our tests of r²SCAN on 200 measured infrared and Raman lines of 41 crystals, half of the frequencies were within 1.6% and nine in ten within 7%, soft ones worst, but no intensity was compared with a measurement."}, "notes": ["By symmetry, the optical modes are 21Ag + 21Bg, seen in Raman spectra alone; and 20Au + 19Bu, seen in infrared spectra alone.", "Only a few kinds of bond are examined in naming a mode's motion, so it may also stretch others.", "The lines are at their harmonic, transverse frequencies. Stability away from Γ wasn't calculated. Intensities are areas, averaged over directions and for a mole of the formula as it's written. A relative one has the largest as 100, and is null where symmetry forbids the line. Brackets give the direction of the field that is absorbed. Only the main shares of the kinetic energy are given.", "The remaining notes are on the crystal's structure and ground state.", "The gap in r²SCAN is typically 20 to 30% too narrow, by our tests."], "caution": "Some of these results are doubtful; see the notes after them.", "values": {"infrared_active_lines": 39, "strongest_line_cm-1": 905, "its_intensity_km_per_mol": 788, "total_intensity_km_per_mol": 4731, "highest_polar_longitudinal_frequency_cm-1": 1036, "lines": [{"frequency_cm-1": 84, "symmetry": "Ag", "relative_intensity": null, "raman_active": true, "kinetic_energy": "Y 52%, O 34%"}, {"frequency_cm-1": 93, "symmetry": "Bg", "relative_intensity": null, "raman_active": true, "kinetic_energy": "Y 59%, O 28%"}, {"frequency_cm-1": 138, "symmetry": "Au (∥ b)", "relative_intensity": 0, "raman_active": false, "kinetic_energy": "Y 60%, O 27%"}, {"frequency_cm-1": 144, "symmetry": "Ag", "relative_intensity": null, "raman_active": true, "kinetic_energy": "Y 72%, O 17%"}, {"frequency_cm-1": 148, "symmetry": "Bu (⊥ b)", "relative_intensity": 2, "raman_active": false, "kinetic_energy": "O 79%", "motion": "turns SiO₄ groups"}, {"frequency_cm-1": 162, "symmetry": "Ag", "relative_intensity": null, "raman_active": true, "kinetic_energy": "Y 58%, O 28%"}, {"frequency_cm-1": 172, "symmetry": "Au (∥ b)", "relative_intensity": 0, "raman_active": false, "kinetic_energy": "Y 60%, O 32%"}, {"frequency_cm-1": 175, "symmetry": "Bu (⊥ b)", "relative_intensity": 1, "raman_active": false, "kinetic_energy": "O 48%, Si 22%, Y 20%"}, {"frequency_cm-1": 181, "symmetry": "Bg", "relative_intensity": null, "raman_active": true, "kinetic_energy": "Y 85%"}, {"frequency_cm-1": 186, "symmetry": "Bg", "relative_intensity": null, "raman_active": true, "kinetic_energy": "O 77%, Si 16%"}, {"frequency_cm-1": 188, "symmetry": "Ag", "relative_intensity": null, "raman_active": true, "kinetic_energy": "O 61%, Y 31%", "motion": "turns SiO₄ groups"}, {"frequency_cm-1": 199, "symmetry": "Au (∥ b)", "relative_intensity": 2, "raman_active": false, "kinetic_energy": "O 50%, Y 37%"}, {"frequency_cm-1": 211, "symmetry": "Au (∥ b)", "relative_intensity": 1, "raman_active": false, "kinetic_energy": "O 54%, Y 23%"}, {"frequency_cm-1": 224, "symmetry": "Ag", "relative_intensity": null, "raman_active": true, "kinetic_energy": "O 50%, Y 28%, Si 18%"}, {"frequency_cm-1": 227, "symmetry": "Au (∥ b)", "relative_intensity": 11, "raman_active": false, "kinetic_energy": "O 45%, Y 38%", "motion": "stretches Y–O"}, {"frequency_cm-1": 230, "symmetry": "Bg", "relative_intensity": null, "raman_active": true, "kinetic_energy": "Y 72%"}, {"frequency_cm-1": 232, "symmetry": "Bu (⊥ b)", "relative_intensity": 9, "raman_active": false, "kinetic_energy": "Y 53%, O 27%"}, {"frequency_cm-1": 239, "symmetry": "Bg", "relative_intensity": null, "raman_active": true, "kinetic_energy": "O 56%, Y 20%, Si 19%"}, {"frequency_cm-1": 239, "symmetry": "Ag", "relative_intensity": null, "raman_active": true, "kinetic_energy": "O 65%, Si 20%", "motion": "shifts SiO₄ groups"}, {"frequency_cm-1": 254, "symmetry": "Bu (⊥ b)", "relative_intensity": 10, "raman_active": false, "kinetic_energy": "Y 57%, O 29%", "motion": "stretches Y–O"}, {"frequency_cm-1": 264, "symmetry": "Bg", "relative_intensity": null, "raman_active": true, "kinetic_energy": "O 84%", "motion": "turns SiO₄ groups"}, {"frequency_cm-1": 267, "symmetry": "Bu (⊥ b)", "relative_intensity": 69, "raman_active": false, "kinetic_energy": "O 40%, Li 30%, Y 24%"}, {"frequency_cm-1": 268, "symmetry": "Ag", "relative_intensity": null, "raman_active": true, "kinetic_energy": "O 43%, Li 25%, Y 20%"}, {"frequency_cm-1": 268, "symmetry": "Au (∥ b)", "relative_intensity": 0, "raman_active": false, "kinetic_energy": "O 74%"}, {"frequency_cm-1": 275, "symmetry": "Bg", "relative_intensity": null, "raman_active": true, "kinetic_energy": "O 52%, Si 35%", "motion": "shifts SiO₄ groups"}, {"frequency_cm-1": 283, "symmetry": "Au (∥ b)", "relative_intensity": 0, "raman_active": false, "kinetic_energy": "O 80%", "motion": "turns SiO₄ groups"}, {"frequency_cm-1": 283, "symmetry": "Bg", "relative_intensity": null, "raman_active": true, "kinetic_energy": "O 62%, Y 23%", "motion": "shifts SiO₄ groups"}, {"frequency_cm-1": 292, "symmetry": "Bu (⊥ b)", "relative_intensity": 9, "raman_active": false, "kinetic_energy": "O 78%", "motion": "turns SiO₄ groups"}, {"frequency_cm-1": 294, "symmetry": "Ag", "relative_intensity": null, "raman_active": true, "kinetic_energy": "O 83%", "motion": "turns SiO₄ groups"}, {"frequency_cm-1": 297, "symmetry": "Bu (⊥ b)", "relative_intensity": 38, "raman_active": false, "kinetic_energy": "O 68%", "motion": "stretches Y–O"}, {"frequency_cm-1": 315, "symmetry": "Au (∥ b)", "relative_intensity": 4, "raman_active": false, "kinetic_energy": "Li 47%, O 44%"}, {"frequency_cm-1": 322, "symmetry": "Au (∥ b)", "relative_intensity": 4, "raman_active": false, "kinetic_energy": "O 63%, Si 17%", "motion": "stretches Y–O"}, {"frequency_cm-1": 327, "symmetry": "Ag", "relative_intensity": null, "raman_active": true, "kinetic_energy": "Li 61%, O 31%"}, {"frequency_cm-1": 328, "symmetry": "Bu (⊥ b)", "relative_intensity": 18, "raman_active": false, "kinetic_energy": "O 69%, Li 22%"}, {"frequency_cm-1": 337, "symmetry": "Ag", "relative_intensity": null, "raman_active": true, "kinetic_energy": "O 68%, Li 17%", "motion": "stretches Y–O"}, {"frequency_cm-1": 345, "symmetry": "Bg", "relative_intensity": null, "raman_active": true, "kinetic_energy": "O 70%, Li 20%"}, {"frequency_cm-1": 351, "symmetry": "Bg", "relative_intensity": null, "raman_active": true, "kinetic_energy": "Li 62%, O 34%"}, {"frequency_cm-1": 360, "symmetry": "Bu (⊥ b)", "relative_intensity": 4, "raman_active": false, "kinetic_energy": "O 59%, Li 34%", "motion": "bends SiO₄ groups"}, {"frequency_cm-1": 362, "symmetry": "Ag", "relative_intensity": null, "raman_active": true, "kinetic_energy": "Li 69%, O 26%"}, {"frequency_cm-1": 363, "symmetry": "Au (∥ b)", "relative_intensity": 2, "raman_active": false, "kinetic_energy": "Li 81%"}, {"frequency_cm-1": 376, "symmetry": "Bu (⊥ b)", "relative_intensity": 3, "raman_active": false, "kinetic_energy": "O 48%, Li 47%"}, {"frequency_cm-1": 383, "symmetry": "Bg", "relative_intensity": null, "raman_active": true, "kinetic_energy": "Li 48%, O 36%"}, {"frequency_cm-1": 387, "symmetry": "Bg", "relative_intensity": null, "raman_active": true, "kinetic_energy": "O 70%, Li 25%", "motion": "stretches Y–O"}, {"frequency_cm-1": 416, "symmetry": "Au (∥ b)", "relative_intensity": 0, "raman_active": false, "kinetic_energy": "O 90%", "motion": "bends SiO₄ groups"}, {"frequency_cm-1": 421, "symmetry": "Ag", "relative_intensity": null, "raman_active": true, "kinetic_energy": "O 94%", "motion": "bends SiO₄ groups"}, {"frequency_cm-1": 437, "symmetry": "Ag", "relative_intensity": null, "raman_active": true, "kinetic_energy": "O 87%", "motion": "bends SiO₄ groups"}, {"frequency_cm-1": 460, "symmetry": "Au (∥ b)", "relative_intensity": 6, "raman_active": false, "kinetic_energy": "O 76%", "motion": "bends SiO₄ groups"}, {"frequency_cm-1": 467, "symmetry": "Au (∥ b)", "relative_intensity": 63, "raman_active": false, "kinetic_energy": "O 68%, Li 22%", "motion": "bends SiO₄ groups"}, {"frequency_cm-1": 472, "symmetry": "Bg", "relative_intensity": null, "raman_active": true, "kinetic_energy": "O 94%", "motion": "bends SiO₄ groups"}, {"frequency_cm-1": 478, "symmetry": "Ag", "relative_intensity": null, "raman_active": true, "kinetic_energy": "O 78%", "motion": "bends SiO₄ groups"}, {"frequency_cm-1": 483, "symmetry": "Bu (⊥ b)", "relative_intensity": 2, "raman_active": false, "kinetic_energy": "Li 64%, O 27%"}, {"frequency_cm-1": 495, "symmetry": "Au (∥ b)", "relative_intensity": 4, "raman_active": false, "kinetic_energy": "O 51%, Li 32%, Si 15%", "motion": "bends SiO₄ groups"}, {"frequency_cm-1": 495, "symmetry": "Bu (⊥ b)", "relative_intensity": 6, "raman_active": false, "kinetic_energy": "O 85%", "motion": "bends SiO₄ groups"}, {"frequency_cm-1": 505, "symmetry": "Bg", "relative_intensity": null, "raman_active": true, "kinetic_energy": "Li 56%, O 39%"}, {"frequency_cm-1": 508, "symmetry": "Bu (⊥ b)", "relative_intensity": 8, "raman_active": false, "kinetic_energy": "O 67%, Si 22%", "motion": "bends SiO₄ groups"}, {"frequency_cm-1": 525, "symmetry": "Ag", "relative_intensity": null, "raman_active": true, "kinetic_energy": "Li 59%, O 31%"}, {"frequency_cm-1": 529, "symmetry": "Au (∥ b)", "relative_intensity": 0, "raman_active": false, "kinetic_energy": "O 49%, Li 30%, Si 21%", "motion": "bends SiO₄ groups"}, {"frequency_cm-1": 546, "symmetry": "Bg", "relative_intensity": null, "raman_active": true, "kinetic_energy": "O 72%, Si 17%", "motion": "bends SiO₄ groups"}, {"frequency_cm-1": 548, "symmetry": "Ag", "relative_intensity": null, "raman_active": true, "kinetic_energy": "O 56%, Li 28%, Si 15%", "motion": "bends SiO₄ groups"}, {"frequency_cm-1": 548, "symmetry": "Bu (⊥ b)", "relative_intensity": 31, "raman_active": false, "kinetic_energy": "O 67%, Si 23%", "motion": "bends SiO₄ groups"}, {"frequency_cm-1": 551, "symmetry": "Bg", "relative_intensity": null, "raman_active": true, "kinetic_energy": "O 64%, Li 21%", "motion": "bends SiO₄ groups"}, {"frequency_cm-1": 591, "symmetry": "Ag", "relative_intensity": null, "raman_active": true, "kinetic_energy": "O 77%, Si 19%", "motion": "bends SiO₄ groups"}, {"frequency_cm-1": 600, "symmetry": "Bu (⊥ b)", "relative_intensity": 1, "raman_active": false, "kinetic_energy": "O 74%, Li 17%", "motion": "bends SiO₄ groups"}, {"frequency_cm-1": 603, "symmetry": "Bg", "relative_intensity": null, "raman_active": true, "kinetic_energy": "O 79%", "motion": "bends SiO₄ groups"}, {"frequency_cm-1": 616, "symmetry": "Au (∥ b)", "relative_intensity": 6, "raman_active": false, "kinetic_energy": "O 80%", "motion": "bends SiO₄ groups"}, {"frequency_cm-1": 831, "symmetry": "Bg", "relative_intensity": null, "raman_active": true, "kinetic_energy": "O 86%", "motion": "stretches Si–O"}, {"frequency_cm-1": 834, "symmetry": "Ag", "relative_intensity": null, "raman_active": true, "kinetic_energy": "O 78%, Si 22%", "motion": "stretches Si–O"}, {"frequency_cm-1": 843, "symmetry": "Au (∥ b)", "relative_intensity": 52, "raman_active": false, "kinetic_energy": "O 60%, Si 40%", "motion": "stretches Si–O antisymmetrically"}, {"frequency_cm-1": 847, "symmetry": "Bu (⊥ b)", "relative_intensity": 6, "raman_active": false, "kinetic_energy": "O 88%", "motion": "stretches Si–O"}, {"frequency_cm-1": 856, "symmetry": "Au (∥ b)", "relative_intensity": 1, "raman_active": false, "kinetic_energy": "O 98%", "motion": "stretches Si–O symmetrically"}, {"frequency_cm-1": 871, "symmetry": "Bu (⊥ b)", "relative_intensity": 24, "raman_active": false, "kinetic_energy": "O 70%, Si 29%", "motion": "stretches Si–O antisymmetrically"}, {"frequency_cm-1": 873, "symmetry": "Ag", "relative_intensity": null, "raman_active": true, "kinetic_energy": "O 77%, Si 23%", "motion": "stretches Si–O"}, {"frequency_cm-1": 881, "symmetry": "Bg", "relative_intensity": null, "raman_active": true, "kinetic_energy": "O 66%, Si 33%", "motion": "stretches Si–O antisymmetrically"}, {"frequency_cm-1": 900, "symmetry": "Ag", "relative_intensity": null, "raman_active": true, "kinetic_energy": "O 58%, Si 41%", "motion": "stretches Si–O antisymmetrically"}, {"frequency_cm-1": 905, "symmetry": "Bu (⊥ b)", "relative_intensity": 100, "raman_active": false, "kinetic_energy": "O 53%, Si 47%", "motion": "stretches Si–O antisymmetrically"}, {"frequency_cm-1": 905, "symmetry": "Au (∥ b)", "relative_intensity": 9, "raman_active": false, "kinetic_energy": "O 56%, Si 44%", "motion": "stretches Si–O antisymmetrically"}, {"frequency_cm-1": 914, "symmetry": "Bg", "relative_intensity": null, "raman_active": true, "kinetic_energy": "O 56%, Si 44%", "motion": "stretches Si–O antisymmetrically"}, {"frequency_cm-1": 936, "symmetry": "Bu (⊥ b)", "relative_intensity": 88, "raman_active": false, "kinetic_energy": "O 54%, Si 46%", "motion": "stretches Si–O antisymmetrically"}, {"frequency_cm-1": 950, "symmetry": "Ag", "relative_intensity": null, "raman_active": true, "kinetic_energy": "O 55%, Si 45%", "motion": "stretches Si–O antisymmetrically"}, {"frequency_cm-1": 994, "symmetry": "Au (∥ b)", "relative_intensity": 3, "raman_active": false, "kinetic_energy": "O 56%, Si 44%", "motion": "stretches Si–O antisymmetrically"}, {"frequency_cm-1": 1002, "symmetry": "Bg", "relative_intensity": null, "raman_active": true, "kinetic_energy": "O 56%, Si 43%", "motion": "stretches Si–O antisymmetrically"}]}, "structure": {"cell": {"a": 5.405, "b": 6.181, "c": 10.835, "beta": 113.59}, "sites": [["Li", "4e", 0.0799, 0.1337, 0.4305], ["Y", "4e", 0.4465, 0.6177, 0.6523], ["Si", "4e", 0.0947, 0.6512, 0.3588], ["O", "4e", 0.1843, 0.6633, 0.9747], ["O", "4e", 0.2252, 0.0713, 0.9447], ["O", "4e", 0.2312, 0.1402, 0.2236], ["O", "4e", 0.2393, 0.6613, 0.2518]], "relaxed_in": "r²SCAN", "starting_structure": "a calculated one from the Materials Project"}, "ground_state": {"method": "r²SCAN", "program": "dft", "energy_above_hull_meV_per_atom": 0, "magnetic_order": "none"}, "notes_on_the_results": {"notes": ["The second strongest line, at 936 cm⁻¹, is 88% as strong as the strongest, so a small error could make them change places.", "The Born charges, as means over directions and each element's atoms, are 1.08 for Li, 3.61 for Y, 2.97 for Si and −1.92 for O. A line's dipole needn't follow from the mean Born charges, since their principal values run from −2.78 to −1.18 for O."]}, "run_times": {"this_property": ["r²SCAN DFPT Γ-point phonons, permittivity and Born charges with their ground state (28 atoms, 30 k-points, further k-points of its own for the field's response): 55 s on 16 vCPUs (AMD EPYC)."]}}